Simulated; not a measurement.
{"series": "Co(tmeda)Cl2* + Si* → Co(tmeda)Cl* + SiCl* (tmeda is tetramethylethylenediamine, C6H16N2), on the clean faces of conductors", "what_changes": "the face", "about": "These values are gathered from the members' own records, and the series may have further members that aren't given here. A pair of members is compared in the methods that have both. The methods disagree on it if two put it in opposite orders, each by more than any stated margin, and it's otherwise too close to tell if one is within that margin. Signs are counted likewise. A percentage is null where the mean size is within the margin. Agreement between methods doesn't show that they're right.", "quantities": [{"quantity": "the reaction's energy, in eV", "methods_and_checks": ["Plane-wave PAW DFT. rev-vdW-DF2 made the structures and vibrations, from starts that learned potentials proposed, and r²SCAN+rVV10, optB88-vdW and RPBE are single points on those structures. optB88-vdW is close kin to rev-vdW-DF2, so their agreement shows little, and RPBE has no dispersion, so it binds large fragments too weakly. A star marks what is adsorbed. Each fragment is alone in its cell on a clean face, where a film that grows is crowded and rough. Energies are electronic, with no zero-point energy unless they say so. Against 9 binding energies of H, O and small molecules on Ru, Rh and Ir, derived from measurements, the mean absolute error was 0.33 eV (29% of the mean size) in rev-vdW-DF2, 0.49 (43%) in r²SCAN+rVV10, 0.33 (29%) in optB88-vdW and 0.29 (25%) in RPBE. In rev-vdW-DF2, all of them were too strong. RPBE's error is mostly that of NH₃ and two alkanes, which it binds too weakly or not at all. In rev-vdW-DF2, 7 differences between them of over 0.2 eV (0.61 on average) were 25% off, and 100% had the right sign. So rev-vdW-DF2 missed our pass mark (0.2 eV and 25%, with differences under 50% off and 85% right in sign). Trends between faces are barely tested. No measured case had a halogen, a precursor or a large ligand, or was on Mo or a compound. In all 26 whole reactions that were checked against tabulated enthalpies (of metal halides, carbonyls and RuO₄), all four methods put the way from the gaseous precursor to the film too far uphill, by a mean 1.6 to 1.9 eV a molecule (47% to 57% of the mean size). Their spread doesn't show this error, and how it's shared among the steps is unknown."], "members": [{"member": "Co(0001)", "note": "Co(tmeda)Cl2* is 1.76 eV higher in rev-vdW-DF2 in the lowest pose found with no bond past the usual limit. Co(tmeda)Cl* has a pose 0.29 eV lower in rev-vdW-DF2 that counts as broken, though its Co–Cl distance is only 2.90 Å, so its energy depends on where a bond is taken to end.", "rev-vdW-DF2": 0.04, "r²SCAN+rVV10": 0.33, "optB88-vdW": 0.04, "RPBE": -0.33}, {"member": "CoSi(100)", "note": "Co(tmeda)Cl2* has a moment, but r²SCAN+rVV10 would make the whole slab a magnet. So that method ran without spin, and its energy includes rev-vdW-DF2's change with spin, of -0.00 eV.", "rev-vdW-DF2": 0.19, "r²SCAN+rVV10": 0.28, "optB88-vdW": 0.22, "RPBE": 0.1}, {"member": "CoSi₂(110)", "rev-vdW-DF2": -1.08, "r²SCAN+rVV10": -1.18, "optB88-vdW": -0.91, "RPBE": -1.45}, {"member": "CoSi₂(111)", "rev-vdW-DF2": -0.83, "r²SCAN+rVV10": -0.49, "optB88-vdW": -0.63, "RPBE": -0.9}], "agreement": {"margin": 0.05, "all methods but RPBE": {"on_each_member's_sign": {"agree": 3, "disagree": 0, "too_close_to_tell": 1}, "on_each_pair's_order": {"agree": 5, "disagree": 0, "too_close_to_tell": 1}}, "all methods": {"on_each_member's_sign": {"agree": 3, "disagree": 1}, "on_each_pair's_order": {"agree": 5, "disagree": 0, "too_close_to_tell": 1}}, "r²SCAN+rVV10 against rev-vdW-DF2": {"on_each_member's_sign": {"agree": 3, "disagree": 0, "too_close_to_tell": 1}, "on_each_pair's_order": {"agree": 5, "disagree": 0, "too_close_to_tell": 1}, "mean_difference": 0.155, "mean_absolute_difference_as_percent_of_the_mean_size": 38.3, "mean_absolute_difference_in_changes_between_members_as_percent_of_their_mean_size": 32.5}, "optB88-vdW against rev-vdW-DF2": {"on_each_member's_sign": {"agree": 3, "disagree": 0, "too_close_to_tell": 1}, "on_each_pair's_order": {"agree": 6, "disagree": 0}, "mean_difference": 0.1, "mean_absolute_difference_as_percent_of_the_mean_size": 18.7, "mean_absolute_difference_in_changes_between_members_as_percent_of_their_mean_size": 15.8}, "RPBE against rev-vdW-DF2": {"on_each_member's_sign": {"agree": 3, "disagree": 0, "too_close_to_tell": 1}, "on_each_pair's_order": {"agree": 6, "disagree": 0}, "mean_difference": -0.225, "mean_absolute_difference_as_percent_of_the_mean_size": 42.1, "mean_absolute_difference_in_changes_between_members_as_percent_of_their_mean_size": 25.2}}}, {"quantity": "the barrier, as the rise from the reactants to the highest of them, the top and the products, in eV", "methods_and_checks": ["Plane-wave PAW DFT. rev-vdW-DF2 made the structures and vibrations, from starts that learned potentials proposed, and r²SCAN+rVV10, optB88-vdW and RPBE are single points on those structures. optB88-vdW is close kin to rev-vdW-DF2, so their agreement shows little, and RPBE has no dispersion, so it binds large fragments too weakly. A star marks what is adsorbed. Each fragment is alone in its cell on a clean face, where a film that grows is crowded and rough. Energies are electronic, with no zero-point energy unless they say so. Against 15 barriers of small molecules on Ru, Rh, Ir and NiAl, derived from measurements (three are those of functionals that match molecular beams, one of them RPBE), the mean absolute error was 0.41 eV (46% of the mean size) in rev-vdW-DF2, 0.50 (55%) in r²SCAN+rVV10, 0.35 (39%) in optB88-vdW and 0.16 (18%) in RPBE. On average rev-vdW-DF2 put the 7 from the gas 0.56 eV (77%) too low, the 5 splittings on the surface 0.29 eV (31%) too low and the 3 recombinations 0.28 eV (22%) too high. In rev-vdW-DF2, 29 differences between them of over 0.2 eV (0.87 on average) were 58% off, and 86% had the right sign. So rev-vdW-DF2 missed our pass mark (0.2 eV and 25%, with differences under 50% off and 85% right in sign). RPBE met it. Trends between faces are barely tested. No measured case had a halogen, a precursor or a large ligand, or was on Mo or a silicide. In all 26 whole reactions that were checked against tabulated enthalpies (of metal halides, carbonyls and RuO₄), all four methods put the way from the gaseous precursor to the film too far uphill, by a mean 1.6 to 1.9 eV a molecule (47% to 57% of the mean size). Their spread doesn't show this error, and how it's shared among the steps is unknown."], "members": [{"member": "Co(0001)", "note": "On the lowest proposed path DFT couldn't converge this step's saddle, so the barrier is only an estimate, which may be too high or too low. Further bonds part past its top. Co(tmeda)Cl2* is 1.76 eV higher in rev-vdW-DF2 in the lowest pose found with no bond past the usual limit. Co(tmeda)Cl* has a pose 0.29 eV lower in rev-vdW-DF2 that counts as broken, though its Co–Cl distance is only 2.90 Å, so its energy depends on where a bond is taken to end. ", "rev-vdW-DF2": 0.47, "r²SCAN+rVV10": 0.67, "optB88-vdW": 0.46, "RPBE": 0.47}, {"member": "CoSi(100)", "note": "Co(tmeda)Cl2* has a moment, but r²SCAN+rVV10 would make the whole slab a magnet. So that method ran without spin, and its energy includes rev-vdW-DF2's change with spin, of -0.00 eV.", "rev-vdW-DF2": 0.37, "r²SCAN+rVV10": 0.43, "optB88-vdW": 0.37, "RPBE": 0.3}, {"member": "CoSi₂(110)", "r²SCAN+rVV10": 0.08, "optB88-vdW": 0.5, "RPBE": 0.33}, {"member": "CoSi₂(111)", "note": "The minimum just before the top, with the reactants side by side, lies 0.24 eV below them apart, so the barrier from there is that much higher.", "rev-vdW-DF2": 0.0, "r²SCAN+rVV10": 0.47, "optB88-vdW": 0.0, "RPBE": 0.09}]}]}